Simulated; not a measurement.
{"property": "capture of carriers at a defect's level", "host": "bixbyite In₂O₃", "formula": "In2O3", "space_group": "Ia-3", "defect": "Zr on a site of In next to a vacancy of In", "symbol": "Zr_In–v_In", "level": "(+2/+1)", "lies_on": "site 2 of In's 2 kinds (6 O at a mean 2.19 Å in the crystal) and site 2 of In's 2 kinds (6 O at a mean 2.19 Å in the crystal)", "series": ["Capture at the levels of Zr_In–v_In in bixbyite In₂O₃", "Capture at the (+2/+1) level of Zr_In in bixbyite In₂O₃, alone and with a neighbouring defect", "Capture at the (+2/+1) level of v_In in bixbyite In₂O₃, alone and with a neighbouring defect"], "method": "Every value is calculated by DFT, and not measured, in our plane-wave PAW DFT code. Each is under its method's name: the screened hybrid HSE06; DD-r²SCAN, which is r²SCAN with a share of 1/ε∞ = 0.232 of unscreened exact exchange; the middle-range hybrid HISS; or plain r²SCAN, whose gap is too narrow. The cell has 160 sites, on r²SCAN's lattice, with one mean-value k-point and smooth cutoffs centred on 510 eV (HSE06 and HISS) and 540 eV (DD-r²SCAN and r²SCAN). Each charge's start came from a search of many sites, shapes and spins in r²SCAN and HSE06, on an earlier build. HSE06 relaxed those starts. To find two states that a downhill path joins, one charge's structure is then given the other charge and relaxed. Each method relaxed both states at those spins, and followed each along the line through the minima, with closed shells kept unpolarised. Lower electronic states were searched for at both minima's structures, and not at the other points. The points take a looser SCF tolerance than the default, which moved a test's energy by under 0.2 meV. Where the carrier leaves its orbital on the defect, the difference of the two curves is extended as a straight line. Levels have Kumagai and Oba's correction (Phys. Rev. B 89, 195205), and count from that method's own band edges. The ions beyond the cell are added, as a second vibration that a point charge displaces, to the relaxation energies, Huang–Rhys factors, light, barriers and cross-sections. Cross-sections follow Alkauskas, Yan and Van de Walle (Phys. Rev. B 90, 075202), on each method's anharmonic curves. All take HSE06's electron–phonon coupling with the bands within 26 meV of the edge, uncorrected for the cell's charge, and a point charge's Sommerfeld factor at HSE06's harmonic mean mass. That analysis is by our own code. There is no spin–orbit coupling, dispersion term, vibrational entropy or narrowing of the gap by vibrations.", "lab_check": {"result": "This kind missed most of the marks that were set before it was compared with measurements. Only its levels passed. The figures are HSE06's, mostly for Si, Ge and GaN, and no gate oxide or silicon nitride was checked.", "levels": "Passed in HSE06 and DD-r²SCAN, and missed in the other two. 55 of 57 were found, and missed by 0.13 eV on average (10% of the gap), and by up to 0.67. DD-r²SCAN's missed by 0.13, HISS's by 0.18 and r²SCAN's by 0.28. Differences within a host missed by 0.14 eV, which is 90% of their mean size, though those over 0.2 eV had the right sign in 93% of pairs. The only three in oxides (Ga₂O₃ and ZnO) were all about 0.4 eV too shallow (34 to 71% of their depth). HSE06's gaps of GaN and AlN are 8% too narrow, and the other hybrids' 5 to 16% too wide. Oxides' gaps may be further off.", "relaxation_energies": "Missed. 20 were too large by 0.17 eV on average (53% of the measured mean), as an offset and not a factor, and the other hybrids' were larger still. In GaN about 0.07 eV of that comes from how the measured ones are defined. Changes within a host were good to 28%, and those over 0.1 eV had the right sign in 96% of pairs. Ten phonon energies were 37% too low, largely as they leave out the ions beyond the cell.", "light": "Missed. All 16 energies were too low, by 0.45 eV on average (17%; DD-r²SCAN's missed by 12% and HISS's by 11%) and by up to 1.3 in ZnO, though changes over 0.2 eV within a host all had the right sign. Ten widths in GaN were within 11% on average, but their order was unreliable.", "cross_sections": "Missed badly. 30 of 44 got a value. The 16 that release under three times their relaxation energy were off by a median factor of 10, and by up to 10⁵. The other 14 were off by a median factor of about 6,000, and by up to 10¹⁰ or more, nearly all too low, as were all 7 at attractive centres.", "barriers": "Missed. The cross-sections' own had a value for only 11, which missed by 0.02 eV on average, or as much as their size. Of the 16 classical barriers on the curves, 8 were under 0.1 eV, and the rest were 0.12 to 2.3 eV. So a high barrier or a small cross-section here doesn't show that the real capture is slow."}, "known_error": "A random sample, of 69 levels of 25 defects, was repeated in HSE06 in a cell about twice as large, at one k-point. In gaps over 2 eV the levels moved by 0.3% of the gap on average, the relaxation energies by 1.5% of their mean and the barriers by 5% of theirs. In narrower gaps those were 1.3%, 7% and 27%, the last mostly in a few cases. Cross-sections typically moved under twofold, but at worst by over 10⁵ (in Ge). By the later, fuller set of those repeats, about one in nine distances between the minima, and one in seven Huang–Rhys factors, moved by 10% or more. Searching 26 crossings in all coordinates changed their barriers by about 20% of their mean, and lowered 5 by over 0.1 eV. In a small cell, VASP's HSE06 repeated 172 sums of the two relaxation energies to 0.3% of their mean in the wider gaps, and to 0.5% in the narrower. In one more it ended in another electronic state, and was 55% higher. A barrier that rests on an extended curve is rough. Searching 61 defects again, with three times the random moves, found a lower state at 7 of their 183 stable charges (4%).", "definitions": "Q is the mass-weighted distance along the straight line from the higher charge's minimum (x = 0) to the lower's (x = 1). A charge's relaxation energy is its energy at the other's structure above its own minimum. Its phonon energy is from the cell's curvature along Q about that minimum, and its Huang–Rhys factor counts the phonons in its relaxation. A barrier on the curves is the least classical energy at which the two states meet, with the carrier at its band's edge. Tunnelling or a crossing off the line can make a real activation energy far lower, and a repulsive centre's field adds to it. Marcus's is (released − λ)²/4λ, for the mean relaxation energy λ, where the two are within twofold. A capture is inverted if it releases more than the final charge's relaxation energy. Light's energies are vertical ones, between the level and that band's edge. They're given where they lie in the gap and both charges keep the carrier on the defect, and don't show that it glows. A width is at half height, for a Gaussian. It takes one vibration along the line for all those in the cell, and so is narrower than they would give wherever soft and stiff ones both take part. A cross-section is for direct capture by many phonons alone, into one final structure, and is the coefficient over √(3kT/m), with the density-of-states mass. It leaves out capture through excited or hydrogen-like states, other vibrations, Auger capture and light, so a real one can be far larger. The carrier is taken to be in its band, though many oxides trap holes by themselves. A host's atom between the sites, with an empty site beside it, has sometimes just swung aside by about 1 Å, with its bonds whole. A small v is a vacancy.", "notes_with_values_in_HSE06_unless_they_name_another_method": ["In this host HSE06 traps a hole with no defect, about 0.12 eV from its band's edge. So a defect binds one only by as much as its level is deeper than that.", "Some of these results are doubtful; see the notes after them."], "band_gap_eV": {"HSE06": 2.6, "DD-r²SCAN": 3.52, "HISS": 3.55, "r²SCAN": 1.67}, "level_above_valence_band_eV": {"HSE06": 0.53, "DD-r²SCAN": 1.11, "HISS": 1.08, "r²SCAN": 0.16}, "distance_between_the_minima_u½Å": {"HSE06": 2.97, "DD-r²SCAN": 3.04, "HISS": 3.12, "r²SCAN": 4.49}, "longest_move_of_an_atom_Å": {"HSE06": 0.17, "DD-r²SCAN": 0.17, "HISS": 0.17, "r²SCAN": 0.7}, "part_of_each_relaxation_energy_from_ions_beyond_the_cell_eV": 0.22, "states": [{"charge": 2, "net_spin_μB": 2, "structure_in_HSE06": "One Zr lies on a 6-fold site of In, with 6 O at 2.04 to 2.25 Å. A 6-fold site of In is empty, 3.25 Å from the Zr. Of the host's other atoms, these have drawn together: O–O from 2.96 to 1.30 Å. Of the host's other atoms, these have drawn apart: In–O from 2.23 to 3.16 Å and O–In from 2.23 to 3.16 Å.", "relaxation_is_a_rough_one_from_an_extended_curve_in": "r²SCAN", "relaxation_energy_eV": {"HSE06": 0.86, "DD-r²SCAN": 1.08, "HISS": 1.2, "r²SCAN": 0.84}, "phonon_energy_meV": {"HSE06": 27, "DD-r²SCAN": 28, "HISS": 28, "r²SCAN": 18}, "Huang_Rhys_factor": {"HSE06": 27.0, "DD-r²SCAN": 34.0, "HISS": 38.0, "r²SCAN": 37.0}}, {"charge": 1, "net_spin_μB": 1, "structure_in_HSE06": "One Zr lies on a 6-fold site of In, with 6 O at 2.01 to 2.27 Å. A 6-fold site of In is empty, 3.24 Å from the Zr. Of the host's other atoms, these have drawn together: O–O from 2.96 to 1.30 Å. Of the host's other atoms, these have drawn apart: In–O from 2.23 to 3.15 Å and O–In from 2.23 to 3.17 Å.", "relaxation_is_a_rough_one_from_an_extended_curve_in": "r²SCAN", "relaxation_energy_eV": {"HSE06": 1.11, "DD-r²SCAN": 1.18, "HISS": 1.27, "r²SCAN": 1.65}, "phonon_energy_meV": {"HSE06": 31, "DD-r²SCAN": 31, "HISS": 32, "r²SCAN": 30}, "Huang_Rhys_factor": {"HSE06": 32.0, "DD-r²SCAN": 34.0, "HISS": 36.0, "r²SCAN": 51.0}}], "electron_capture": {"reaction": "Zr_In–v_In(+2) + e⁻ → Zr_In–v_In(+1)", "centre": "attractive", "energy_released_eV": {"HSE06": 2.07, "DD-r²SCAN": 2.41, "HISS": 2.47, "r²SCAN": 1.51}, "barrier_rests_on_an_extended_curve_in": "HSE06 and r²SCAN", "barrier_on_the_curves_eV": {"r²SCAN": 0.0}, "Marcus's_barrier_eV": {"HSE06": 0.3, "DD-r²SCAN": 0.37, "HISS": 0.31, "r²SCAN": 0.01}, "emitted_light_eV": {"HSE06": 0.96, "DD-r²SCAN": 1.23, "HISS": 1.2}, "its_width_at_0_K_eV": {"HSE06": 0.47, "DD-r²SCAN": 0.49, "HISS": 0.5}, "absorbed_light_that_frees_the_carrier_eV": {"DD-r²SCAN": 3.49}, "doubts_on_the_cross_section": "An attractive centre often captures much faster through its hydrogen-like states.", "direct_multiphonon_cross_section_at_300_K_cm²": {"HSE06": 2.3e-16, "DD-r²SCAN": 1.2e-17, "HISS": 2.6e-17}, "its_range_among_the_hybrids_in_decades": 1.3, "in_HSE06": {"coupling_eV_per_u½Å": 0.064, "coupling_taken_at": "Zr_In–v_In(+2)", "Sommerfeld_factor_at_300_K": 14.0, "coefficient_at_300_K_cm³_per_s": 5.7e-09, "cross_section_cm²": {"150 K": 5.2e-17, "450 K": 6.6e-16}, "its_activation_energy_near_300_K_eV": 0.07}}, "hole_capture": {"reaction": "Zr_In–v_In(+1) + h⁺ → Zr_In–v_In(+2)", "centre": "repulsive", "energy_released_eV": {"HSE06": 0.53, "DD-r²SCAN": 1.11, "HISS": 1.08, "r²SCAN": 0.16}, "barrier_rests_on_an_extended_curve_in": "HSE06 and r²SCAN", "barrier_on_the_curves_eV": {"HSE06": 0.05, "DD-r²SCAN": 0.0, "HISS": 0.0}, "Marcus's_barrier_eV": {"HSE06": 0.05, "DD-r²SCAN": 0.0, "HISS": 0.0, "r²SCAN": 0.24}, "absorbed_light_that_frees_the_carrier_eV": {"HSE06": 1.65, "DD-r²SCAN": 2.29, "HISS": 2.35}, "doubts_on_the_cross_section": "A point charge overstates the repulsion of so heavy or weakly screened a carrier.", "direct_multiphonon_cross_section_at_300_K_cm²": {"HSE06": 1.3e-21, "DD-r²SCAN": 1e-20, "HISS": 7.8e-21}, "its_range_among_the_hybrids_in_decades": 0.9, "in_HSE06": {"coupling_eV_per_u½Å": 0.0072, "coupling_taken_at": "Zr_In–v_In(+2)", "Sommerfeld_factor_at_300_K": 3.1e-06, "coefficient_at_300_K_cm³_per_s": 6.8e-15, "cross_section_cm²": {"150 K": 1.6e-23, "450 K": 1e-20}, "its_activation_energy_near_300_K_eV": 0.14}}, "agreement_between_methods": {"the_level_lies": {"in the gap's lower half": "HSE06, DD-r²SCAN, HISS and r²SCAN"}, "the_lower_barrier_on_the_curves_is": {"the hole's": "HSE06, DD-r²SCAN and HISS", "the electron's": "r²SCAN"}, "the_electron's_capture_is": {"inverted": "HSE06, DD-r²SCAN and HISS", "not inverted": "r²SCAN"}, "the_hole's_capture_is": {"not inverted": "HSE06, HISS and r²SCAN", "inverted": "DD-r²SCAN"}, "range_of_λ_among_the_hybrids_as_percent_of_its_mean": 22}, "atoms_in_HSE06": {"orbital_that_takes_the_carrier": "By Löwdin's projections at x = 0.5 and one k-point, which can make like atoms differ, it has 78% on O10 (mostly p), and 2% on the half of the atoms that is furthest from the defect.", "bonds_and_near_distances_that_change_most_Å_from_+2_to_+1": ["O10–In1 2.290 → 2.115", "O10–In3 2.182 → 2.050", "In2–O10 2.177 → 2.059", "O3–O9 3.964 → 4.052", "In2–O11 2.125 → 2.203", "O3–O10 3.041 → 3.114", "O9–O1 3.937 → 4.008", "O12–In1 2.122 → 2.187", "In3–O13 2.163 → 2.227"], "shortest_distances_between_a_vacancy's_neighbours_Å": ["O–O 1.30 → 1.30 (2.96 in the perfect crystal)", "O–O 3.02 → 3.03 (2.81 in the perfect crystal)", "O–O 3.04 → 3.11 (2.83 in the perfect crystal)", "O–O 3.07 → 3.09 (2.83 in the perfect crystal)", "O–O 3.08 → 3.08 (2.81 in the perfect crystal)", "O–O 3.24 → 3.29 (2.81 in the perfect crystal)"], "columns": "atom | place at x = 0, in Å from the defect's middle | move to x = 1, in Å | moments at x = 0 and 1, in μB | Bader charges likewise", "nearest_atoms": ["Zr1 | -1.06 1.22 0.18 | 0.01 -0.01 -0.01 | 0.00 0.00 | 2.72 2.72", "O1 | 2.81 -0.79 -0.68 | 0.02 0.01 0.01 | 0.46 0.46 | -0.41 -0.40", "O2 | 2.82 -1.67 0.28 | 0.01 0.02 0.01 | 0.47 0.47 | -0.39 -0.39", "O3 | -0.20 0.33 -1.43 | 0.01 0.05 0.00 | 0.01 0.00 | -1.31 -1.31", "O4 | 0.10 0.29 1.57 | 0.00 0.01 0.01 | 0.00 0.00 | -1.31 -1.31", "O5 | -2.45 -0.21 0.85 | 0.00 0.00 0.01 | 0.00 0.00 | -1.34 -1.34", "O6 | 0.16 2.84 0.87 | 0.00 0.00 0.00 | 0.00 0.00 | -1.34 -1.34", "O7 | -2.07 2.41 -1.34 | -0.01 0.01 0.01 | 0.00 0.00 | -1.35 -1.35", "O8 | -2.51 2.47 1.37 | -0.01 0.01 0.00 | 0.00 0.00 | -1.34 -1.34", "O9 | -0.13 -2.74 1.08 | -0.03 -0.02 0.06 | 0.02 0.01 | -1.27 -1.28", "O10 | 0.15 -2.64 -1.99 | -0.01 -0.04 0.06 | 0.87 0.00 | -0.73 -1.28", "In1 | -1.14 -3.74 -0.45 | 0.08 0.05 -0.07 | 0.01 0.00 | 1.98 1.98", "In2 | -1.22 -1.11 -2.70 | 0.11 -0.12 0.02 | 0.01 0.00 | 1.99 1.99", "In3 | 1.47 -4.20 -2.77 | -0.10 0.09 0.03 | 0.01 0.00 | 1.98 1.98", "O11 | -2.60 0.15 -3.71 | 0.06 -0.03 0.04 | 0.00 0.00 | -1.31 -1.31", "O12 | -2.13 -4.90 1.03 | 0.03 0.02 -0.03 | 0.00 0.00 | -1.31 -1.31", "O13 | 2.62 -5.37 -4.17 | -0.03 0.04 0.03 | 0.00 0.00 | -1.31 -1.31"]}, "curves_in_HSE06": {"columns": "x | Q in u½Å | the cell's energy in eV above its own minimum, of Zr_In–v_In(+2) | of Zr_In–v_In(+1). Brackets mark a point that the curve leaves out, as one charge's electrons are changing their state there or before it, and a dash one that wasn't obtained.", "points": ["-1.92 | -5.71 | 2.589 | –", "-1.39 | -4.13 | 1.390 | –", "-0.90 | -2.67 | 0.593 | (2.835)", "-0.43 | -1.28 | 0.139 | 1.736", "0.00 | 0.00 | 0.000 | 0.888", "0.25 | 0.74 | 0.047 | 0.513", "0.50 | 1.49 | 0.187 | 0.234", "0.75 | 2.23 | 0.407 | 0.060", "1.00 | 2.97 | (0.637) | 0.000", "1.38 | 4.12 | (0.885) | 0.152", "1.76 | 5.23 | – | 0.616", "2.12 | 6.32 | – | 1.418", "2.49 | 7.42 | – | 2.622"]}, "host_crystal": {"primitive_cell_Å": ["5.0785 5.0785 5.0785", "5.0785 -5.0785 -5.0785", "-5.0785 5.0785 -5.0785"], "supercell_matrix": [[-1, 1, 0], [-1, -1, -2], [-1, -2, -1]], "nearest_image_Å": 14.4, "means_over_directions_in_r²SCAN": {"optical_permittivity": 4.31, "static_permittivity": 10.5, "mean_longitudinal_optical_phonon_meV": 70}, "masses_of_one_band_and_valley_in_HSE06": {"electron": {"density_of_states": 0.22, "harmonic_mean": 0.22}, "hole": {"density_of_states": 5.0, "harmonic_mean": 4.4}}}, "notes_on_the_results": {"notes_with_values_in_HSE06_unless_they_name_another_method": ["The search for starts, in HSE06 or r²SCAN, met a state well under its own lowest Zr_In–v_In(+2), at this charge or another, in which the host had rearranged further or another defect had formed. That state wasn't taken as a start.", "In HSE06 the carrier changes its orbital on the defect between the minima. The curves keep to one orbital, so barriers beyond that change are less sure.", "In r²SCAN an atom ended over 0.25 Å from its start, so the values are for another structure than HSE06's.", "In r²SCAN an atom moves by over 0.6 Å, so one straight vibration describes the change only roughly."]}, "run_times": ["HSE06 relaxation and search for lower electronic states in our DFT code, 3 runs (159 atoms): 30 to 68 s each on one H100.", "HSE06 in our DFT code: both charges' relaxations, the points of both curves, and the searches for lower electronic states (159 atoms): 331 s on one H100.", "HSE06 relaxation of the perfect supercell, and band edges in the primitive cell, in our DFT code (160 atoms): 18 s on one H200.", "HSE06 electron–phonon couplings with the band edges in our DFT code (159 atoms): 319 s on one H100.", "DD-r²SCAN in our DFT code: both charges' relaxations, the points of both curves, and the searches for lower electronic states (159 atoms): 477 s on one H100.", "DD-r²SCAN relaxation of the perfect supercell, and band edges in the primitive cell, in our DFT code (160 atoms): 17 s on one H100.", "HISS in our DFT code: both charges' relaxations, the points of both curves, and the searches for lower electronic states (159 atoms): 380 s on one H100.", "HISS relaxation of the perfect supercell, and band edges in the primitive cell, in our DFT code (160 atoms): 38 s on one H200.", "r²SCAN in our DFT code: both charges' relaxations, the points of both curves, and the searches for lower electronic states (159 atoms): 2,332 s on 32 vCPUs (AMD EPYC 9755).", "r²SCAN relaxation of the perfect supercell, and band edges in the primitive cell, in our DFT code (160 atoms): 28 s on 32 vCPUs (AMD EPYC)."]}